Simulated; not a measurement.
{"formula": "CuInS2", "space_group": "I-42d", "property": "phonon spectrum", "method": {"name": "harmonic phonons by finite displacements in r²SCAN", "program": "The DFT code for the forces and phonopy 4.13 for the interpolation, with our own scripts for the force constants and sums", "known_error": "In our tests of r²SCAN on insulators without moments, the highest optical frequency at Γ, without any longitudinal shift, was typically 1.3% from the measured one (91 crystals) and the entropy at 298 K 1.2% (62), with nine in ten within about 6 and 4%, but one soft polar mode was 30% too low."}, "notes": ["The force constants are from frozen waves at 4 distinct wavevectors, on a superlattice that is at least 11 Å across.", "The LO–TO splitting is from Born charges and ε∞ found by perturbation theory with r²SCAN.", "The optical frequencies at Γ are without the shift of the longitudinal modes.", "The sums over the modes are given whether or not the crystal survives to each temperature, and leave out anharmonicity and thermal expansion.", "An instability between the calculated wavevectors could be missed, as could a weak one to a uniform strain.", "The Debye temperature is that of a Debye spectrum with the same mean frequency, and can lie far from the usual one, which rests on the sound waves.", "The dispersion's lines are in the reciprocal axes of the conventional cell, and run from Γ up to the wave that doubles the primitive cell. A point with * is interpolated, which is least sure for the lowest branches, and can make a real mode imaginary. At ζ = 0 the longitudinal modes have their shift for that direction.", "Wavevectors q are in the reciprocal axes of the conventional cell.", "The remaining notes are on the crystal's structure and ground state.", "r²SCAN puts Cu's and Ag's filled d levels too high, so such a compound's gap is typically 0.6 to 1.1 eV too narrow, and can close."], "values": {"has_imaginary_modes": false, "highest_frequency_cm-1": 339, "optical_frequencies_at_gamma_cm-1": [72, 72, 80, 87, 87, 93, 137, 137, 153, 230, 240, 240, 279, 287, 292, 292, 311, 311, 317, 318, 320], "highest_longitudinal_frequency_at_gamma_cm-1": 339, "frequencies_at_zone_boundary_cm-1": {"q = (1/2, 1/2, 0)": [52, 52, 57, 57, 63, 63, 86, 86, 130, 130, 141, 141, 244, 244, 256, 256, 288, 288, 301, 301, 317, 317, 322, 322], "q = (0, 0, 1)": [57, 57, 67, 67, 67, 67, 78, 78, 115, 115, 145, 145, 248, 248, 261, 261, 293, 293, 306, 306, 307, 307, 327, 327], "q = (1/2, 0, 1/2)": [57, 61, 70, 71, 73, 73, 91, 91, 120, 122, 140, 141, 243, 254, 257, 260, 283, 289, 299, 299, 322, 323, 324, 330]}, "dispersion_cm-1": {"(ζ, 0, 0)": {"ζ = 0": [0, 0, 0, 72, 72, 80, 87, 87, 93, 137, 137, 153, 230, 240, 253, 279, 287, 292, 302, 311, 317, 318, 320, 323], "ζ = 1/4*": [36, 41, 62, 70, 75, 76, 84, 87, 92, 136, 138, 150, 235, 246, 251, 274, 284, 289, 304, 306, 316, 322, 324, 327], "ζ = 1/2*": [55, 64, 64, 65, 79, 84, 87, 89, 112, 130, 134, 144, 244, 253, 254, 266, 280, 289, 299, 300, 319, 323, 328, 329], "ζ = 3/4*": [59, 64, 65, 68, 72, 77, 79, 83, 119, 122, 138, 145, 247, 251, 260, 262, 283, 295, 296, 304, 316, 319, 326, 326], "ζ = 1": [57, 57, 67, 67, 67, 67, 78, 78, 115, 115, 145, 145, 248, 248, 261, 261, 293, 293, 306, 306, 307, 307, 327, 327]}, "(ζ, ζ, 0)": {"ζ = 0": [0, 0, 0, 72, 72, 80, 87, 87, 93, 137, 137, 153, 230, 240, 253, 279, 287, 292, 302, 311, 317, 318, 320, 323], "ζ = 1/8*": [23, 30, 48, 73, 75, 76, 84, 87, 92, 137, 137, 151, 233, 242, 253, 276, 285, 291, 305, 306, 312, 320, 323, 328], "ζ = 1/4*": [40, 57, 63, 70, 73, 83, 84, 87, 88, 138, 138, 147, 239, 244, 252, 270, 282, 290, 302, 304, 312, 322, 326, 328], "ζ = 3/8*": [50, 55, 61, 67, 69, 69, 79, 89, 114, 138, 140, 142, 242, 245, 253, 262, 286, 288, 299, 302, 317, 320, 323, 325], "ζ = 1/2": [52, 52, 57, 57, 63, 63, 86, 86, 130, 130, 141, 141, 244, 244, 256, 256, 288, 288, 301, 301, 317, 317, 322, 322]}, "(0, 0, ζ)": {"ζ = 0": [0, 0, 0, 72, 72, 81, 87, 87, 93, 137, 137, 153, 240, 240, 252, 279, 287, 292, 292, 311, 311, 317, 320, 339], "ζ = 1/4*": [18, 18, 34, 72, 72, 80, 84, 84, 92, 138, 138, 151, 241, 241, 252, 278, 289, 292, 292, 310, 310, 314, 323, 337], "ζ = 1/2*": [36, 36, 66, 70, 70, 78, 79, 79, 87, 141, 141, 144, 244, 244, 253, 274, 292, 292, 295, 309, 309, 311, 325, 334], "ζ = 3/4*": [50, 50, 68, 68, 73, 73, 77, 82, 93, 132, 144, 144, 247, 247, 256, 268, 293, 293, 302, 307, 307, 309, 325, 330], "ζ = 1": [57, 57, 67, 67, 67, 67, 78, 78, 115, 115, 145, 145, 248, 248, 261, 261, 293, 293, 306, 306, 307, 307, 327, 327]}}, "density_of_states": {"bin_width_cm-1": 20, "percent_of_modes": [0, 1, 7, 18, 9, 2, 9, 4, 0, 0, 0, 1, 12, 4, 11, 11, 11]}, "mean_frequency_cm-1": 190, "mean_frequency_by_element_cm-1": {"Cu": 109, "In": 123, "S": 263}, "debye_temperature_of_the_mean_frequency_K": 364, "widest_gap_cm-1": 77, "branch_groups": [{"branches": 12, "range_cm-1": [0, 153], "kinetic_energy_percent": {"Cu": 46, "In": 42, "S": 13}}, {"branches": 12, "range_cm-1": [230, 339], "kinetic_energy_percent": {"S": 87}}], "zero_point_energy_meV_per_atom": 35.3, "vibrational_free_energy_meV_per_atom": {"50 K": 35, "100 K": 30, "200 K": 11, "298 K": -19, "600 K": -151, "1000 K": -386}, "vibrational_entropy_J_per_K_mol_atoms": {"50 K": 4.6, "100 K": 12.1, "200 K": 24.4, "298 K": 33.2, "600 K": 49.8, "1000 K": 62.4}, "isochoric_heat_capacity_J_per_K_mol_atoms": {"50 K": 7.7, "100 K": 14.3, "200 K": 20.8, "298 K": 22.9, "600 K": 24.4, "1000 K": 24.7}, "isochoric_specific_heat_at_298_K_J_per_g_K": 0.377, "mean_on_site_force_constant_N_per_m": {"Cu": 56, "In": 153, "S": 142}, "rms_displacement_along_one_axis_at_298_K_Å": {"Cu": 0.131, "In": 0.104, "S": 0.099}, "rms_displacement_along_one_axis_at_0_K_Å": {"Cu": 0.055, "In": 0.041, "S": 0.051}, "rms_displacement_by_axis_at_298_K_Å": {"Cu": {"c": 0.128, "perpendicular to c": 0.132}, "In": {"c": 0.103, "perpendicular to c": 0.104}, "S": {"c": 0.1, "perpendicular to c": 0.099}}}, "measured": ["The measured highest infrared-active phonon that isn't an LO mode is 328 cm⁻¹, by infrared spectroscopy (quoted by Syrbu et al., Fizika i Tekhnika Poluprovodnikov, 1997).", "A measured frequency includes anharmonicity, which a harmonic one leaves out, and a mode that the measurement doesn't see can lie higher.", "Measured: Debye temperature 264 K (chalcopyrite).", "Measured: Debye temperature 273 K (calorimetric, low-temperature heat capacity).", "Measured: Debye temperature 273 K (roquesite, extrapolated to 0 K)."], "structure": {"cell": {"a": 5.522, "c": 11.131}, "sites": [["Cu", "4a", 0, 0, 0], ["In", "4b", 0, 0, 0.5], ["S", "8d", 0.2217, 0.25, 0.125]], "relaxed_in": "r²SCAN", "starting_structure": "a measured one from the Crystallography Open Database"}, "ground_state": {"method": "r²SCAN", "program": "dft", "energy_above_hull_meV_per_atom": 0, "magnetic_order": "none"}, "notes_on_the_results": {"notes": ["The zone's boundary is listed only where a wave doubles the cell. The softest mode there has 65% of its kinetic energy on In, 19% on S and 16% on Cu. In moves furthest."]}, "run_times": {"this_property": ["r²SCAN single point (8 atoms, 8×8×8 k-mesh): 23 s on 4 vCPUs (AMD EPYC).", "r²SCAN single point, 31 runs: from 17 s (8 atoms, 8×8×8 k-mesh) to 79 s (16 atoms, 256 k-points) on 16 vCPUs, summing to 17 min.", "r²SCAN DFPT permittivity and Born charges with their ground state (8 atoms, 245 k-points, further k-points of its own for the field's response): 40 s on 16 vCPUs (AMD EPYC).", "phonopy, phonon spectrum and thermal properties from given force constants (8 atoms): 3 s on 4 vCPUs (Intel Xeon).", "phonopy, phonon density of states from given force constants (8 atoms): 2 s on 4 vCPUs (AMD EPYC).", "phonopy, phonon dispersion from given force constants (8 atoms): 1 s on 4 vCPUs (AMD EPYC).", "Together these used 4.8 vCPU-hours."]}}